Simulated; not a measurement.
{"series": "Loss of PF3 from Mo(PF3)ₙ as a neutral molecule, in the gas", "what_changes": "the number of ligands, n", "about": "These values are gathered from the members' own records, and the series may have further members that aren't given here. A pair of members is compared in the methods that have both. The methods disagree on it if two put it in opposite orders, each by more than any stated margin, and it's otherwise too close to tell if one is within that margin. Signs are counted likewise. A percentage is null where the mean size is within the margin. Agreement between methods doesn't show that they're right.", "quantities": [{"quantity": "the reaction's enthalpy at 298 K, in kJ/mol", "methods_and_checks": ["Single points, in Gaussian bases, on PBE0-D3(BJ) structures, with shared vibrational and spin–orbit terms. CCSD(T) is in a triple-zeta basis, with MP2's correction to quadruple zeta. A member may never have been made. The check that follows covers only the members that are marked as within it. On 25 measured binding enthalpies of neutral ligands (mostly CO on transition metals, and amines and ethers on group 13), ωB97M-V is off by a mean of 13 kJ/mol (12%), and misses the marks that were set beforehand."], "members": [{"member": "Mo(PF3)6", "note": "It's within the check.", "ωB97M-V": 180.4, "PBE0-D3(BJ)": 188.4, "r²SCAN-D4": 182.4, "ωB97M(2)": 189.9}, {"member": "Mo(PF3)5", "note": "It's within the check.", "ωB97M-V": 157.7, "PBE0-D3(BJ)": 169.7, "r²SCAN-D4": 166.8, "ωB97M(2)": 167.8, "CCSD(T)": 161.7}, {"member": "Mo(PF3)4", "note": "It's within the check.", "ωB97M-V": 139.0, "PBE0-D3(BJ)": 152.5, "r²SCAN-D4": 150.9, "ωB97M(2)": 147.5, "CCSD(T)": 141.2}, {"member": "Mo(PF3)3", "note": "It's within the check. In ωB97M-V the singlet of Mo(PF3)2 is only 2 kJ/mol higher, which is too little to be sure of its spin.", "ωB97M-V": 243.4, "PBE0-D3(BJ)": 264.3, "r²SCAN-D4": 268.1, "ωB97M(2)": 270.0, "CCSD(T)": 264.9}], "agreement": {"margin": 4.0, "all methods": {"on_each_member's_sign": {"agree": 4, "disagree": 0}, "on_each_pair's_order": {"agree": 6, "disagree": 0}}, "PBE0-D3(BJ) against ωB97M-V": {"on_each_member's_sign": {"agree": 4, "disagree": 0}, "on_each_pair's_order": {"agree": 6, "disagree": 0}, "mean_difference": 13.6, "mean_absolute_difference_as_percent_of_the_mean_size": 7.6, "mean_absolute_difference_in_changes_between_members_as_percent_of_their_mean_size": 12.0}, "r²SCAN-D4 against ωB97M-V": {"on_each_member's_sign": {"agree": 4, "disagree": 0}, "on_each_pair's_order": {"agree": 6, "disagree": 0}, "mean_difference": 11.9, "mean_absolute_difference_as_percent_of_the_mean_size": 6.6, "mean_absolute_difference_in_changes_between_members_as_percent_of_their_mean_size": 21.1}, "ωB97M(2) against ωB97M-V": {"on_each_member's_sign": {"agree": 4, "disagree": 0}, "on_each_pair's_order": {"agree": 6, "disagree": 0}, "mean_difference": 13.7, "mean_absolute_difference_as_percent_of_the_mean_size": 7.6, "mean_absolute_difference_in_changes_between_members_as_percent_of_their_mean_size": 16.3}, "CCSD(T) against ωB97M-V": {"on_each_member's_sign": {"agree": 3, "disagree": 0}, "on_each_pair's_order": {"agree": 3, "disagree": 0}, "mean_difference": 9.23, "mean_absolute_difference_as_percent_of_the_mean_size": 5.1, "mean_absolute_difference_in_changes_between_members_as_percent_of_their_mean_size": 18.5}}}, {"quantity": "the length of the bond that breaks, in Å", "methods_and_checks": ["Relaxed in PBE0-D3(BJ), in the DFT code. On 33 measured gas-phase bond lengths, PBE0-D3(BJ) is off by a mean of 0.009 Å (0.5%), and passes the marks that were set beforehand."], "members": [{"member": "Mo(PF3)6", "PBE0-D3(BJ)": 2.347}, {"member": "Mo(PF3)5", "PBE0-D3(BJ)": 2.35}, {"member": "Mo(PF3)4", "PBE0-D3(BJ)": 2.345}, {"member": "Mo(PF3)3", "PBE0-D3(BJ)": 2.197}]}]}